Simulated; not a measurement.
{"formula": "CoAs2", "space_group": "Pbca", "property": "effective masses", "method": {"name": "r²SCAN without spin–orbit coupling or phonons, as the bare bands' conductivity masses, averaged over each edge's carriers at 300 K", "program": "The DFT code and BoltzTraP2 26.3.1", "known_error": "We have no test on the edges of a gap that may lie between d levels, whose masses depend strongly on the functional."}, "notes": ["A carrier's mass is the harmonic mean over directions.", "The distance to the next band is the least at one k-point, among the states within 0.1 eV of the edge.", "The remaining notes are on the crystal's structure and ground state.", "r²SCAN puts the magnetic metals Cr, Fe and Co too low in energy beside many of their compounds, so one that has been made can seem unstable, most of all where that element is among its competing phases."], "values": {"electron_mass_mₑ": 1.4, "electron_masses_by_direction_mₑ": {"along a": 1.0, "along b": 1.2, "along c": 3.4}, "electron_density_of_states_mass_mₑ": 2.7, "effective_density_of_conduction_states_at_300_K_per_cm3": 1.1e+20, "conduction_bottom_at": "Γ", "distance_to_the_next_conduction_band_eV": 0.0, "hole_mass_mₑ": 0.84, "hole_masses_by_direction_mₑ": {"along c": 0.6, "along a": 0.86, "along b": 1.4}, "hole_density_of_states_mass_mₑ": 1.4, "effective_density_of_valence_states_at_300_K_per_cm3": 4.2e+19, "valence_top_at": "Γ", "distance_to_the_next_valence_band_eV": 0.1}, "structure": {"cell": {"a": 5.855, "b": 5.884, "c": 10.613}, "sites": [["Co", "8c", 0.0032, 0.1138, 0.1138], ["As", "8c", 0.1255, 0.0082, 0.6769], ["As", "8c", 0.1414, 0.2433, 0.9242]], "relaxed_in": "r²SCAN", "starting_structure": "a guess, made by putting other elements into another crystal's structure, and relaxing or resizing it with learned potentials"}, "ground_state": {"method": "r²SCAN", "program": "dft", "energy_above_hull_meV_per_atom": 35, "magnetic_order": "none"}, "notes_on_the_results": {"notes": ["The remaining notes are on the crystal's structure and ground state.", "The crystal lies 35 meV per atom above another structure of this formula, a measured one (COD 9009908) in space group P2_1/c.", "At its size, the gap in r²SCAN is typically 20 to 40% too narrow, by our tests, and can be under half the real one."]}, "run_times": {"this_property": ["r²SCAN single point with band energies, 6 runs (24 atoms, 64 k-points): from 22 s (bands at 36 k-points) to 2.3 min (bands at 320 k-points) on 16 vCPUs, summing to 6.4 min.", "r²SCAN single point with band energies (24 atoms, 64 k-points, bands at 1 k-point): 45 s on 4 vCPUs (Intel Xeon).", "BoltzTraP2, band interpolation and Boltzmann transport (24 atoms, 8 bands, 672 irreducible k-points): 14 s on 4 vCPUs (AMD EPYC).", "Together these used 1.8 vCPU-hours."]}}